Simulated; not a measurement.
{"material": "amorphous SiO₂/largely crystalline HfO₂ with an oxide layer of 50% Ge and 50% Ti", "family": "dipole layers between amorphous silica and largely crystalline hafnia", "design": {"dopant": "Ge", "codopant": "Ti", "share": 50}, "added_cations_1e14_per_cm2": {"Ge": 3.63, "Ti": 3.63}, "method": "Learned potentials made this structure. NEP89 quenched the two films, and PET-MAD relaxed them, and then, with every mass set to 25 u, melted the middle of the stack at 5000 K, held it at 3200 K for 4.5 ps, cooled it to 1400 K in 9 ps and then to 100 K, and relaxed it. r²SCAN at 500 eV (PAW, Γ point, dipole correction) then relaxed it for up to 12 steps, towards 0.12 eV/Å. Atoms tagged 0 stayed where the potentials put them, and those tagged 2 moved as one body. The undoped stacks' and crystalline oxides' values were calculated beforehand in the DFT code, with the same PAW files. A threshold shift is the vacuum step of a blank, which is the same stack with a layer of HfO₂, less this stack's.", "check_against_measurements": "This method missed its check: for six elements, differences between mean shifts were 0.32 V off, where 0.25 was allowed and predicting no change gives 0.44. That supports a large change's direction, and not its size. The other quantities are unchecked. No measured shift was compared for Ge. Measured with Ti alone, in other stacks: about +0.25 V for 1 nm of its oxide (Maeng et al., Applied Physics Letters 96, 082905, 2010).", "limits": "There is no silicon channel, gate metal or fixed charge, and the layer was put at the interface by hand. The potentials have no explicit long-range electrostatics. PET-MAD's energies favour large dipoles more than r²SCAN's do, so it probably exaggerates differences between layers. The slab's free faces can set its gap. The melt's height is fixed by an assumed volume for each oxide, which the added thickness mostly repeats.", "note": "This is one small glass. Its step scatters from glass to glass by 0.6 to 1.2 V, depending on the layer, so only the mean of many is a prediction. A state's shares are as the DFT code divides it among the atoms, and another division would give other shares.", "zero_of_the_shifts": "The blank only adds HfO₂ to HfO₂, which should shift nothing, yet its vacuum step lies 0.26 ± 0.05 V from that of the stack with no layer, for an unknown cause. So the zero of these shifts is unsure by about that much, and those from the blank were mostly more negative than the measured ones. This layer's mean shift is negative from the blank and positive from the stack with no layer, so the calculation doesn't show which way it moves a threshold.", "threshold_shift_of_all_cells_V": {"mean": -0.12, "standard_error": 0.07, "cells": 124, "mean_from_the_stack_with_no_layer": 0.134}, "r2SCAN": {"vacuum_step_hafnia_less_silica_eV": -1.819, "slab_gap_eV": 3.394, "highest_filled_state_shares": {"Si": 0.0, "O": 0.95, "Hf": 0.04, "Ge": 0.0, "Ti": 0.01}, "lowest_empty_state_shares": {"Si": 0.0, "O": 0.2, "Hf": 0.03, "Ge": 0.0, "Ti": 0.76}, "threshold_shift_V": 0.346, "largest_force_left_eV_per_angstrom": 0.292, "dopants": {"Ge": {"effective_coordination_number": 4.05, "oxygen_bond_angstrom": 1.769, "share_of_its_oxygens_on_Si": 0.29, "share_of_its_oxygens_on_Hf": 0.57}, "Ti": {"effective_coordination_number": 4.34, "oxygen_bond_angstrom": 1.866, "share_of_its_oxygens_on_Si": 0.25, "share_of_its_oxygens_on_Hf": 0.62}}, "Si_O_Si_bridges": 43, "oxygens_on_one_Si": 10, "O_O_bonds": 0}, "structure_from_the_learned_potentials": {"cell_angstrom": [10.5, 10.5, 29.0], "elements": "Si Si O O O O O Si O O Si O O O Si O O O Si O O Si Si O O O O Si O O O O Si O Si O Si O Si O O O O O Si O Si Si Si O O Si Si O O O O O O Si O O O O O Si O Si Si O Si O O O O Hf O Hf Hf Hf O O O O O O Hf Hf Hf O O O Hf Hf Hf O O O O O Hf O O O O Hf Hf O O Hf O Hf O O O Hf Hf O O O Hf Hf O O Hf O Hf Hf O Hf O Hf O O O O O O O O O O O O O O O Ge Ge O O O Ti Ge O O Ti Ge O O Ti O O O Ti O O O", "tags": "000111010100000011001001000110110001111011011111100000000101101100010110222122122112112112122112112122221111222212121212121111222122111111112222111111111111111111111111", "positions_angstrom": [[7.484, 8.54, 6.195], [7.099, 0.85, 6.183], [1.597, 6.34, 5.852], [5.066, 0.233, 12.002], [5.26, 4.974, 12.291], [8.238, 10.312, 11.617], [4.735, 9.194, 8.861], [1.663, 8.885, 11.512], [6.748, 2.186, 5.317], [0.154, 0.851, 11.049], [2.865, 2.581, 6.32], [6.34, 3.605, 7.427], [8.898, 7.745, 6.242], [1.711, 3.65, 5.883], [1.023, 4.974, 6.494], [5.766, 0.5, 7.083], [6.434, 4.486, 15.315], [8.143, 4.988, 12.394], [5.43, 6.338, 5.958], [4.28, 2.982, 5.68], [6.383, 0.382, 14.589], [6.027, 9.98, 8.334], [9.657, 0.68, 8.013], [9.776, 3.18, 11.34], [5.428, 6.012, 7.573], [2.886, 7.628, 7.809], [1.308, 4.886, 8.096], [6.088, 3.678, 16.666], [1.581, 6.182, 10.308], [9.919, 5.189, 6.302], [6.354, 0.428, 9.632], [0.095, 5.582, 12.395], [6.574, 5.019, 8.21], [10.076, 2.051, 8.808], [5.82, 3.424, 5.887], [1.642, 2.876, 10.184], [5.321, 1.158, 10.65], [3.403, 1.735, 13.343], [1.54, 6.089, 11.931], [6.456, 7.503, 5.529], [3.839, 1.386, 10.044], [9.686, 5.248, 9.979], [7.07, 8.876, 7.743], [1.946, 7.576, 12.434], [5.379, 4.151, 10.866], [6.403, 4.872, 9.815], [9.479, 4.767, 11.532], [3.689, 0.209, 12.926], [9.608, 10.13, 10.799], [3.097, 2.569, 7.919], [2.08, 8.963, 5.723], [1.762, 10.338, 6.554], [2.645, 7.499, 6.205], [8.332, 1.097, 7.203], [2.472, 10.2, 7.997], [7.482, 9.965, 5.383], [10.321, 6.966, 8.253], [2.496, 8.741, 10.155], [4.007, 6.961, 5.515], [0.496, 5.813, 9.184], [2.349, 10.128, 12.27], [2.395, 1.121, 5.799], [9.375, 10.068, 9.173], [3.964, 4.007, 10.064], [0.201, 0.15, 6.883], [9.241, 6.435, 7.132], [7.943, 5.784, 7.823], [0.151, 2.28, 10.326], [3.154, 8.936, 8.731], [0.06, 8.886, 11.273], [3.1, 2.743, 9.515], [5.884, 4.93, 5.231], [5.73, 4.087, 21.753], [5.732, 7.588, 21.746], [8.257, 0.594, 21.947], [8.048, 9.094, 18.362], [8.254, 7.592, 21.944], [4.473, 0.587, 23.33], [5.891, 0.769, 19.621], [9.723, 4.09, 23.342], [3.003, 7.584, 21.937], [1.676, 9.253, 20.105], [6.866, 5.741, 20.183], [0.483, 0.6, 21.749], [1.999, 0.372, 18.207], [7.011, 4.338, 17.957], [4.475, 4.085, 23.336], [8.342, 2.576, 18.285], [0.411, 7.422, 19.717], [5.763, 2.34, 23.71], [9.272, 3.986, 14.987], [0.479, 4.088, 21.759], [9.723, 7.591, 23.331], [10.429, 7.581, 16.394], [8.156, 0.475, 15.987], [3.324, 2.333, 23.765], [9.219, 9.338, 16.562], [9.783, 2.3, 19.665], [0.515, 9.342, 23.693], [9.635, 9.631, 19.602], [1.892, 9.338, 22.226], [0.481, 7.586, 21.748], [3.007, 0.591, 21.94], [3.324, 9.336, 23.751], [8.74, 6.342, 16.433], [0.458, 0.597, 19.681], [5.514, 4.22, 19.613], [1.609, 5.821, 20.083], [8.574, 5.846, 23.764], [9.727, 0.592, 23.334], [5.734, 0.598, 21.751], [1.887, 2.338, 22.239], [7.652, 0.638, 18.514], [5.763, 9.339, 23.698], [1.587, 3.519, 17.796], [7.139, 5.84, 22.235], [3.162, 2.228, 18.221], [8.255, 4.091, 21.956], [4.694, 3.662, 17.528], [3.325, 5.84, 23.762], [5.517, 7.38, 19.673], [7.142, 9.342, 22.234], [0.759, 5.707, 16.123], [3.598, 8.975, 16.564], [5.0, 0.022, 16.108], [6.962, 2.493, 20.03], [4.472, 7.585, 23.325], [1.887, 5.835, 22.238], [8.576, 9.341, 23.762], [0.502, 4.095, 19.513], [0.514, 5.842, 23.71], [7.139, 2.342, 22.241], [6.632, 9.673, 16.82], [7.509, 2.499, 13.344], [9.427, 1.736, 16.854], [6.706, 9.33, 20.059], [1.299, 3.01, 15.016], [4.683, 0.662, 18.029], [6.953, 7.338, 18.244], [1.777, 2.337, 20.07], [8.575, 2.34, 23.769], [5.763, 5.839, 23.702], [0.515, 2.337, 23.713], [3.004, 4.087, 21.953], [9.599, 4.214, 17.849], [4.427, 2.426, 19.795], [4.135, 8.767, 19.169], [3.033, 8.267, 14.982], [2.948, 2.652, 14.773], [3.931, 9.72, 14.243], [4.378, 5.795, 19.452], [3.934, 4.099, 14.731], [8.384, 5.933, 18.129], [4.006, 5.333, 13.518], [9.491, 7.564, 18.293], [3.564, 1.657, 16.083], [0.261, 4.02, 16.189], [2.666, 9.185, 18.363], [3.99, 6.898, 14.371], [1.326, 8.279, 15.06], [7.809, 4.126, 14.038], [1.415, 7.979, 17.908], [6.751, 2.181, 16.617], [9.63, 5.719, 19.718], [7.57, 0.711, 13.157], [5.904, 2.61, 11.088], [2.6, 5.064, 12.544], [8.945, 0.38, 14.178]]}, "structure_after_r2SCAN": {"cell_angstrom": [10.5, 10.5, 29.0], "elements": "Si Si O O O O O Si O O Si O O O Si O O O Si O O Si Si O O O O Si O O O O Si O Si O Si O Si O O O O O Si O Si Si Si O O Si Si O O O O O O Si O O O O O Si O Si Si O Si O O O O Hf O Hf Hf Hf O O O O O O Hf Hf Hf O O O Hf Hf Hf O O O O O Hf O O O O Hf Hf O O Hf O Hf O O O Hf Hf O O O Hf Hf O O Hf O Hf Hf O Hf O Hf O O O O O O O O O O O O O O O Ge Ge O O O Ti Ge O O Ti Ge O O Ti O O O Ti O O O", "tags": "000111010100000011001001000110110001111011011111100000000101101100010110222122122112112112122112112122221111222212121212121111222122111111112222111111111111111111111111", "positions_angstrom": [[7.484, 8.54, 6.195], [7.099, 0.85, 6.183], [1.597, 6.34, 5.852], [5.185, 0.035, 11.914], [5.434, 4.788, 12.264], [8.41, 9.964, 11.497], [4.735, 9.194, 8.861], [1.852, 8.776, 11.596], [6.748, 2.186, 5.317], [0.228, 0.749, 10.994], [2.865, 2.581, 6.32], [6.34, 3.605, 7.427], [8.898, 7.745, 6.242], [1.711, 3.65, 5.883], [1.023, 4.974, 6.494], [5.766, 0.5, 7.083], [7.106, 3.852, 15.439], [8.331, 4.794, 12.488], [5.43, 6.338, 5.958], [4.28, 2.982, 5.68], [7.14, -0.331, 14.475], [6.027, 9.98, 8.334], [9.657, 0.68, 8.013], [9.956, 3.131, 11.339], [5.428, 6.012, 7.573], [2.886, 7.628, 7.809], [1.308, 4.886, 8.096], [6.978, 2.92, 16.738], [1.687, 6.087, 10.307], [9.919, 5.189, 6.302], [6.473, 0.367, 9.616], [0.276, 5.501, 12.412], [6.574, 5.019, 8.21], [10.076, 2.051, 8.808], [5.82, 3.424, 5.887], [1.749, 2.754, 10.179], [5.429, 1.046, 10.654], [3.798, 1.488, 13.504], [1.742, 5.952, 11.936], [6.456, 7.503, 5.529], [3.963, 1.297, 10.004], [9.745, 5.269, 10.033], [7.07, 8.876, 7.743], [2.169, 7.429, 12.44], [5.502, 4.017, 10.837], [6.485, 4.81, 9.808], [9.645, 4.703, 11.56], [3.957, -0.019, 12.991], [9.803, 9.948, 10.7], [3.097, 2.569, 7.919], [2.08, 8.963, 5.723], [1.762, 10.338, 6.554], [2.645, 7.499, 6.205], [8.332, 1.097, 7.203], [2.472, 10.2, 7.997], [7.482, 9.965, 5.383], [10.321, 6.966, 8.253], [2.605, 8.737, 10.192], [4.007, 6.961, 5.515], [0.537, 5.823, 9.196], [2.527, 9.972, 12.444], [2.395, 1.121, 5.799], [9.506, 9.974, 9.1], [4.073, 3.906, 10.059], [0.201, 0.15, 6.883], [9.241, 6.435, 7.132], [7.943, 5.784, 7.823], [0.249, 2.198, 10.299], [3.154, 8.936, 8.731], [0.261, 8.765, 11.274], [3.205, 2.651, 9.51], [5.884, 4.93, 5.231], [6.881, 3.359, 21.801], [6.884, 6.86, 21.795], [9.409, -0.134, 21.996], [8.992, 8.445, 18.314], [9.406, 6.864, 21.992], [5.625, -0.141, 23.379], [6.922, 0.09, 19.67], [10.874, 3.362, 23.39], [4.155, 6.856, 21.986], [2.726, 8.522, 20.154], [8.086, 4.998, 20.143], [1.634, -0.128, 21.797], [3.005, -0.324, 18.238], [8.079, 3.455, 17.938], [5.626, 3.357, 23.384], [9.45, 1.836, 18.361], [1.551, 6.696, 19.756], [6.915, 1.611, 23.758], [9.878, 3.55, 14.704], [1.63, 3.36, 21.808], [10.875, 6.863, 23.379], [11.354, 6.96, 16.476], [8.995, -0.228, 15.853], [4.475, 1.605, 23.813], [10.048, 8.632, 16.485], [10.941, 1.578, 19.628], [1.666, 8.614, 23.742], [10.603, 9.123, 19.467], [3.043, 8.61, 22.274], [1.633, 6.858, 21.797], [4.159, -0.138, 21.988], [4.476, 8.607, 23.8], [9.779, 5.517, 16.612], [1.567, -0.16, 19.751], [6.641, 3.478, 19.683], [2.731, 5.139, 20.143], [9.725, 5.118, 23.812], [10.878, -0.137, 23.382], [6.886, -0.13, 21.799], [3.039, 1.61, 22.287], [8.56, -0.015, 18.433], [6.914, 8.61, 23.746], [2.891, 3.059, 18.063], [8.291, 5.112, 22.284], [4.186, 1.588, 18.39], [9.406, 3.363, 22.004], [5.702, 3.005, 17.741], [4.476, 5.112, 23.81], [6.565, 6.694, 19.721], [8.293, 8.614, 22.282], [1.684, 5.22, 15.834], [4.474, 8.506, 16.529], [5.91, -0.382, 16.122], [8.099, 1.762, 20.105], [5.624, 6.857, 23.374], [3.038, 5.107, 22.286], [9.728, 8.613, 23.81], [1.666, 3.378, 19.545], [1.665, 5.114, 23.758], [8.291, 1.613, 22.289], [7.476, 9.06, 16.75], [7.885, 2.099, 13.228], [10.115, 1.158, 16.664], [7.744, 8.63, 20.076], [1.886, 2.457, 15.392], [5.636, -0.032, 18.129], [7.956, 6.65, 18.258], [2.894, 1.585, 20.15], [9.727, 1.612, 23.818], [6.914, 5.111, 23.751], [1.667, 1.609, 23.761], [4.155, 3.358, 22.001], [10.7, 3.496, 17.879], [5.553, 1.711, 19.946], [5.132, 7.943, 19.099], [3.707, 7.986, 14.968], [3.562, 2.307, 15.038], [4.423, 9.46, 14.213], [5.512, 5.057, 19.703], [4.333, 3.865, 14.79], [9.418, 5.242, 18.368], [4.236, 5.05, 13.522], [10.473, 6.924, 18.425], [4.398, 1.257, 16.191], [0.699, 3.729, 15.991], [3.716, 8.509, 18.271], [4.527, 6.619, 14.266], [2.019, 7.983, 15.182], [8.259, 3.669, 13.976], [2.43, 7.282, 17.914], [7.34, 1.364, 16.415], [10.769, 5.007, 19.756], [8.159, 0.306, 13.112], [6.023, 2.491, 11.081], [2.763, 4.907, 12.606], [9.654, 0.011, 13.995]]}, "run_times": ["melt and quench of 2 cells with the learned potential PET-MAD, 64 runs (168 atoms): 2,103 to 5,665 s each on 4 vCPUs (AMD EPYC, Intel Xeon).", "r²SCAN relaxation, 126 runs (168 atoms): 106 to 608 s each on 16 vCPUs (AMD EPYC, Intel Xeon).", "HSE06 single point, 4 runs (168 atoms): 455 to 755 s each on 16 vCPUs (AMD EPYC)."]}